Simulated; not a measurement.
{"formula": "Bi2MoO6", "space_group": "P2_1/c", "property": "the electronic and static permittivities, Born charges and optical vibrations at Γ", "method": {"name": "the dielectric response, starting from the crystal as relaxed in PBE0", "program": "our DFT code", "in_general": "Perturbation theory gives the electronic permittivity and, except in most magnets, the Born charges. Where it can't take the ground state's functional, another stands in. Harmonic vibrations give the ions' part. Against measurements, r²SCAN's electronic permittivity was typically 5% off (HSE06's 2%), at worst 31% high or 66% low, and the top frequency 3%. Across 120 crystals, r²SCAN's static permittivity was typically 4% off below 20, and 21% above. Our DFT code gives the electrons' response and force constants. A repeat uses VASP. Our own scripts take slopes where runs give only forces or Berry phases, impose symmetry and sum rules, find the modes, and apply Gonze and Lee's formulas."}, "values": {"electronic_permittivity": null, "static_permittivity": null, "refractive_index": null, "birefringence": null, "lowest_optical_vibration_at_Γ_in_cm⁻¹": null, "highest_vibration_at_Γ_without_the_longitudinal_shift_in_cm⁻¹": null, "highest_vibration_at_Γ_with_the_longitudinal_shift_in_cm⁻¹": null}, "structure": {"cell": {"a": 17.364, "b": 22.671, "c": 5.646, "beta": 90.55}, "sites": [["Bi", "4e", 0.0704, 0.1936, 0.0251], ["Bi", "4e", 0.0917, 0.6914, 0.0797], ["Bi", "4e", 0.0903, 0.5716, 0.497], ["Bi", "4e", 0.24, 0.571, 1.001], ["Bi", "4e", 0.2408, 0.1968, 0.4939], ["Bi", "4e", 0.2431, 0.6884, 0.577], ["Bi", "4e", 0.406, 0.6954, 0.9774], ["Bi", "4e", 0.4083, 0.0652, 0.4782], ["Mo", "4e", 0.0838, 0.0697, 0.5049], ["Mo", "4e", 0.2671, 0.0597, 0.0014], ["Mo", "4e", 0.4162, 0.1839, 0.0061], ["Mo", "4e", 0.4141, 0.5565, 0.4976], ["O", "4e", 0.0153, 0.0928, 0.7122], ["O", "4e", 0.0157, 0.2469, 0.2881], ["O", "4e", 0.0341, 0.0461, 0.2557], ["O", "4e", 0.0448, 0.6567, 0.4145], ["O", "4e", 0.1372, 0.0098, 0.6104], ["O", "4e", 0.137, 0.1348, 0.422], ["O", "4e", 0.1662, 0.6154, 0.7444], ["O", "4e", 0.168, 0.7503, 0.262], ["O", "4e", 0.1693, 0.6156, 0.2423], ["O", "4e", 0.181, 0.2484, 0.7468], ["O", "4e", 0.2066, 0.0057, 0.1089], ["O", "4e", 0.2094, 0.1134, 0.8807], ["O", "4e", 0.2979, 0.652, 0.9063], ["O", "4e", 0.3111, 0.0977, 0.2582], ["O", "4e", 0.3198, 0.0283, 0.7578], ["O", "4e", 0.3399, 0.2281, 0.1082], ["O", "4e", 0.3497, 0.7489, 0.2293], ["O", "4e", 0.344, 0.6013, 0.3661], ["O", "4e", 0.3682, 0.5063, 0.7024], ["O", "4e", 0.3766, 0.1399, 0.7762], ["O", "4e", 0.4548, 0.1438, 0.2501], ["O", "4e", 0.4707, 0.5252, 0.2703], ["O", "4e", 0.4694, 0.6017, 0.6779], ["O", "4e", 0.4893, 0.2274, 0.8907]], "relaxed_in": "PBE0", "starting_structure": "a measured one from the Crystallography Open Database"}, "notes_on_the_results": {"notes": ["Permittivity: no result. This cell's response would need more memory than we allow."]}, "run_times": {"this_calculation": ["Our DFT code, PBE0 DFPT Γ-point phonons with their ground state, out of memory (144 atoms, 3 k-points): 22 min on 32 vCPUs (Intel Xeon)."]}}